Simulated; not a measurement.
{"formula": "Pd6Sn2As", "space_group": "P-62m", "property": "electron–phonon coupling and superconductivity", "method": {"name": "Harmonic phonons and their coupling to the electrons by linear response in PBEsol, with spin–orbit coupling, and then the isotropic Eliashberg equations, with an assumed μ* of 0.13, the conventional value (arXiv:cond-mat/9604124), which we take at the phonons' root mean square energy", "program": "dft", "known_error": "In our tests on 11 heavy superconductors it gave 0.4 to 3.4 times the measured transition temperatures, and typically 0.8 times."}, "notes": ["The mesh of phonons stands for a supercell 13 Å wide. The electrons' smearing of 0.4 eV, with which the phonons were calculated, can hide a weak charge-density wave. For the sums over the Fermi surface, the phonons and their coupling were interpolated onto a much denser mesh.", "A transition temperature of zero means that none was found down to 0.1 K.", "It's in PBEsol since we don't run r²SCAN's linear response with spin–orbit coupling."], "caution": "Some of these results are doubtful; see the notes after them.", "structure": {"cell": {"a": 7.058, "c": 3.45}, "sites": [["Pd", "3f", 0.2602, 0, 0], ["Pd", "3g", 0.6155, 0, 0.5], ["Sn", "2c", "1/3", "2/3", 0], ["As", "1b", 0, 0, 0.5]], "relaxed_in": "r²SCAN", "starting_structure": "a calculated one from the Alexandria database"}, "values": {"electron_phonon_coupling_lambda": 0.24, "lambda_by_the_element_that_moves": {"Pd": 0.17, "Sn": 0.04, "As": 0.03}, "three_lowest_branches_share_of_lambda_percent": 50, "most_strongly_coupled_share_of_the_zone_that_gives_half_of_lambda_percent": 34, "superconducting_temperature_K": 0.0, "superconducting_temperature_at_other_mu_star_K": {"0.10": 0, "0.16": 0}, "superconducting_temperature_anisotropic_K": 0.0, "sommerfeld_coefficient_with_phonon_enhancement_mJ_per_K2_per_mol_of_formula_units": 5.0, "states_of_both_spins_at_fermi_level_per_eV_per_atom": 0.19, "plasma_energy_eV": 3.9, "root_mean_square_fermi_speed_1e6_m_per_s": 0.71, "coupling_weighted_logarithmic_mean_phonon_energy_meV": 8.2, "coupling_weighted_root_mean_square_phonon_energy_meV": 12, "lambda_times_mean_square_phonon_energy_meV2": 34, "phonon_energy_below_which_half_of_lambda_lies_meV": 8.0, "highest_phonon_energy_meV": 32}, "ground_state": {"method": "r²SCAN", "program": "dft", "energy_above_hull_meV_per_atom": 0, "magnetic_order": "none"}, "notes_on_the_results": {"notes": ["The values aren't for the structure given, but for the one to which it relaxes again in PBEsol without spin–orbit coupling, where its volume is 2.7% smaller and its cell's proportions change by 5%.", "With an eighth of the points on the mesh for the Fermi surface, λ comes out 4% lower. The full mesh's density of states is within 3% of the converged one. The phonons' own mesh wasn't refined."]}, "run_times": {"this_property": ["PBEsol single point, 2 runs (9 atoms): 8 s (112 k-points) and 25 s (735 k-points) on 4 vCPUs (Intel Xeon).", "PBEsol relaxation (9 atoms, 297 k-points, 9 steps): 36 s on 4 vCPUs (Intel Xeon).", "PBEsol+SOC DFPT electron–phonon coupling with its ground state, Boltzmann resistivity and Eliashberg equations (9 atoms, 432 k-points, 16-point q-mesh, 3,456-point fine k- and q-mesh): 49 min on 60 vCPUs (Intel Xeon).", "Together these used 49 vCPU-hours."]}}